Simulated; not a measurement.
{"formula": "K2Ca3Si3O10", "space_group": "P-1", "property": "electric field gradients and quadrupole couplings", "method": {"name": "r²SCAN", "program": "dft", "known_error": "In our tests on 74 crystals, 83 quadrupole couplings of various elements lay typically 10% from the measured ones, and within 25% four times in five, though small ones can be far off."}, "notes": ["The gradients are for atoms at rest. Vzz is the tensor's principal value of largest size. A coupling is the size of eQVzz/h, for the isotope's tabulated quadrupole moment Q (Stone, IAEA, INDC(NDS)-0833, 2021). A site's number counts its element's sites in the structure's order.", "The remaining notes are on the crystal's structure and ground state.", "The gap in r²SCAN is typically 20 to 30% too narrow, by our tests."], "caution": "Some of these results are doubtful; see the notes after them.", "structure": {"cell": {"a": 5.665, "b": 7.389, "c": 11.895, "alpha": 85.73, "beta": 80.53, "gamma": 88.41}, "sites": [["K", "2i", 0.1687, 0.4411, 0.3507], ["K", "2i", 0.2788, 0.5401, 0.8749], ["Ca", "2i", 0.1727, 0.9713, 0.3609], ["Ca", "2i", 0.2093, 0.7447, 0.1251], ["Ca", "2i", 0.2695, 0.004, 0.8427], ["Si", "2i", 0.2469, 0.2292, 0.0796], ["Si", "2i", 0.3406, 0.3129, 0.6498], ["Si", "2i", 0.362, 0.7548, 0.59], ["O", "2i", 0.0812, 0.2386, 0.7042], ["O", "2i", 0.1069, 0.2165, 0.9697], ["O", "2i", 0.1199, 0.8316, 0.5499], ["O", "2i", 0.1295, 0.07, 0.1751], ["O", "2i", 0.2124, 0.4333, 0.125], ["O", "2i", 0.3248, 0.5369, 0.6355], ["O", "2i", 0.4198, 0.2454, 0.5208], ["O", "2i", 0.4641, 0.7503, 0.2693], ["O", "2i", 0.4665, 0.8113, 0.9604], ["O", "2i", 0.4646, 0.8536, 0.6863]], "relaxed_in": "r²SCAN", "starting_structure": "a calculated one from the Materials Project"}, "values": {"sites": {"K1": {"Vzz_1e21_V_per_m2": 1.87, "asymmetry": 0.62, "Vzz_axis": "at 40° to its shortest bond (to O)", "isotope": "39K", "quadrupole_coupling_size_MHz": 2.72, "highest_NQR_line_MHz": 1.45}, "K2": {"Vzz_1e21_V_per_m2": -2.86, "asymmetry": 0.44, "Vzz_axis": "at 32° to its shortest bond (to O)", "isotope": "39K", "quadrupole_coupling_size_MHz": 4.16, "highest_NQR_line_MHz": 2.15}, "Ca1": {"Vzz_1e21_V_per_m2": -2.54, "asymmetry": 0.32, "isotope": "43Ca", "quadrupole_coupling_size_MHz": 2.5, "highest_NQR_line_MHz": 0.531}, "Ca2": {"Vzz_1e21_V_per_m2": -1.23, "asymmetry": 0.27, "isotope": "43Ca", "quadrupole_coupling_size_MHz": 1.22, "highest_NQR_line_MHz": 0.259}, "Ca3": {"Vzz_1e21_V_per_m2": 3.48, "asymmetry": 0.81, "isotope": "43Ca", "quadrupole_coupling_size_MHz": 3.43, "highest_NQR_line_MHz": 0.684}, "Si1": {"Vzz_1e21_V_per_m2": -0.9, "asymmetry": 0.89}, "Si2": {"Vzz_1e21_V_per_m2": 3.07, "asymmetry": 0.77}, "Si3": {"Vzz_1e21_V_per_m2": -4.58, "asymmetry": 0.74}, "O1": {"Vzz_1e21_V_per_m2": 3.91, "asymmetry": 0.03, "isotope": "17O", "quadrupole_coupling_size_MHz": 2.42, "highest_NQR_line_MHz": 0.726}, "O2": {"Vzz_1e21_V_per_m2": 4.18, "asymmetry": 0.35, "isotope": "17O", "quadrupole_coupling_size_MHz": 2.59, "highest_NQR_line_MHz": 0.759}, "O3": {"Vzz_1e21_V_per_m2": 4.04, "asymmetry": 0.22, "isotope": "17O", "quadrupole_coupling_size_MHz": 2.5, "highest_NQR_line_MHz": 0.743}, "O4": {"Vzz_1e21_V_per_m2": 3.67, "asymmetry": 0.57, "isotope": "17O", "quadrupole_coupling_size_MHz": 2.27, "highest_NQR_line_MHz": 0.645}, "O5": {"Vzz_1e21_V_per_m2": 4.5, "asymmetry": 0.14, "isotope": "17O", "quadrupole_coupling_size_MHz": 2.78, "highest_NQR_line_MHz": 0.832}, "O6": {"Vzz_1e21_V_per_m2": 9.11, "asymmetry": 0.05, "isotope": "17O", "quadrupole_coupling_size_MHz": 5.64, "highest_NQR_line_MHz": 1.69}, "O7": {"Vzz_1e21_V_per_m2": 8.04, "asymmetry": 0.18, "isotope": "17O", "quadrupole_coupling_size_MHz": 4.98, "highest_NQR_line_MHz": 1.48}, "O8": {"Vzz_1e21_V_per_m2": 4.43, "asymmetry": 0.09, "isotope": "17O", "quadrupole_coupling_size_MHz": 2.74, "highest_NQR_line_MHz": 0.822}, "O9": {"Vzz_1e21_V_per_m2": 4.46, "asymmetry": 0.45, "isotope": "17O", "quadrupole_coupling_size_MHz": 2.76, "highest_NQR_line_MHz": 0.799}, "O10": {"Vzz_1e21_V_per_m2": 3.95, "asymmetry": 0.27, "isotope": "17O", "quadrupole_coupling_size_MHz": 2.45, "highest_NQR_line_MHz": 0.723}}}, "ground_state": {"method": "r²SCAN", "program": "dft", "energy_above_hull_meV_per_atom": 0, "magnetic_order": "none"}, "notes_on_the_results": {"notes": ["Where the asymmetry is near 1, Vzz's sign and axis say little."]}, "run_times": {"this_property": ["r²SCAN single point with electric field gradients (36 atoms, 96 k-points): 23 s on 16 vCPUs (AMD EPYC)."]}}